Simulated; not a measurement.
{"formula": "K2NaNpO4", "space_group": "P2/m", "property": "electric field gradients and quadrupole couplings", "method": {"name": "r²SCAN+U (U = 1 eV on Np)", "program": "dft", "known_error": "In our tests on 74 crystals, none a known magnet or with a U, 83 quadrupole couplings lay typically 10% from the measured ones, but small ones can be far off, and in four salts with nearly degenerate d orbitals Fe's Mössbauer splittings were mostly 1.6 to 3 times too large."}, "notes": ["The gradients are for atoms at rest. Vzz is the tensor's principal value of largest size. A coupling is the size of eQVzz/h, for the isotope's tabulated quadrupole moment Q (Stone, IAEA, INDC(NDS)-0833, 2021). A site's number counts its element's sites in the structure's order.", "Spin–orbit coupling is left out, which can move the gradients at and beside Np. In our tests it moved some heavy elements' by next to nothing, and Bi's in Bi₂Se₃ by over half.", "The gradients are those of the magnetic state, whose order, uneven filling of the orbitals or slight distortion can give a site a gradient or an asymmetry that the structure's symmetry forbids. Where it makes a site's atoms differ, the largest is given. An NQR line leaves out the hyperfine field of that order, which would split it.", "The remaining notes are on the crystal's structure and ground state.", "The ground state's moments on neptunium are the spins alone, without the orbital moments that spin–orbit coupling brings. The real moments on neptunium, and their order, may be quite different, or they may vanish.", "With spin–orbit coupling a gap in r²SCAN+U is usually too narrow, so it needn't be nearer the real one than the gap without.", "r²SCAN+U can choose the wrong magnetic order, or give one to a crystal that really has none."], "caution": "The crystal's structure or ground state is in some doubt; see the notes after the results.", "values": {"sites": {"K1": {"Vzz_1e21_V_per_m2": -3.38, "asymmetry": 0.67, "isotope": "39K", "quadrupole_coupling_size_MHz": 4.92, "highest_NQR_line_MHz": 2.64}, "K2": {"Vzz_1e21_V_per_m2": -5.48, "asymmetry": 0.3, "isotope": "39K", "quadrupole_coupling_size_MHz": 7.99, "highest_NQR_line_MHz": 4.05}, "Na": {"Vzz_1e21_V_per_m2": -1.27, "asymmetry": 0.6, "Vzz_axis": "at 18° to its shortest bond (to O)", "isotope": "23Na", "quadrupole_coupling_size_MHz": 3.19, "highest_NQR_line_MHz": 1.69}, "Np": {"Vzz_1e21_V_per_m2": null}, "O1": {"Vzz_1e21_V_per_m2": 2.37, "asymmetry": 0.51, "isotope": "17O", "quadrupole_coupling_size_MHz": 1.47, "highest_NQR_line_MHz": 0.421}, "O2": {"Vzz_1e21_V_per_m2": -3.01, "asymmetry": 0.08, "isotope": "17O", "quadrupole_coupling_size_MHz": 1.86, "highest_NQR_line_MHz": 0.557}}}, "structure": {"cell": {"a": 5.909, "b": 3.538, "c": 6.419, "beta": 107.78}, "sites": [["K", "1a", 0, 0, 0], ["K", "1e", 0.5, 0.5, 0], ["Na", "1f", 0, 0.5, 0.5], ["Np", "1g", 0.5, 0, 0.5], ["O", "2m", 0.2866, 0, 0.6859], ["O", "2n", 0.2879, 0.5, 0.3066]], "relaxed_in": "r²SCAN+U (U = 1 eV on Np)", "starting_structure": "a calculated one from the Alexandria database"}, "ground_state": {"method": "r²SCAN+U", "program": "dft", "energy_above_hull_meV_per_atom": 0, "magnetic_order": "ferromagnetic", "kind_of_order_is_decided_in_this_method": false}, "notes_on_the_results": {"notes": ["In 10²¹ V/m², Vzz comes out as −41.7 (asymmetry 0.47) at Np. That isn't given as a value, since the f shell may be partly filled, and this calculation can't be relied on for which of its orbitals are filled.", "The remaining notes are on the crystal's structure and ground state.", "The magnetic order is undecided, since the lowest states are too close to rank with confidence.", "The electrons with a U may settle in several states, and this is the lowest that a search found in this cell."]}, "run_times": {"this_property": ["r²SCAN+U single point with electric field gradients (8 atoms, 288 k-points, spin-polarised): 1.8 min on 4 vCPUs (Intel Xeon)."]}}